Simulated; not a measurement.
{"formula": "Co3Fe(PO4)4", "space_group": "Pm", "property": "infrared spectrum", "method": {"name": "r²SCAN+U (U = 2.3 eV on Co and 2.5 eV on Fe), from the harmonic vibrations at Γ and the Born charges, with those charges from Berry phases, and with the electronic permittivity in HSE06", "program": "dft", "known_error": "In our tests of r²SCAN on 200 measured infrared and Raman lines of 41 crystals, half of the frequencies were within 1.6% and nine in ten within 7%, soft ones worst, but no intensity was compared with a measurement; none of those tests was on a magnet."}, "notes": ["In our tests HSE06's electronic permittivity was 5% below the measured one in MnO, and 7 to 25% below PBEsol+U's in four oxides.", "By symmetry, the optical modes are 42A′ + 27A″, seen in both Raman and infrared spectra.", "Only a few kinds of bond are examined in naming a mode's motion, so it may also stretch others.", "The lines are at their harmonic, transverse frequencies. Stability away from Γ wasn't calculated. Intensities are areas, averaged over directions and for a mole of the formula as it's written. A relative one has the largest as 100. Brackets give the direction of the field that is absorbed. Only the main shares of the kinetic energy are given.", "The remaining notes are on the crystal's structure and ground state.", "In our tests on oxides, the gap in r²SCAN with a U missed measured ones by 0.5 eV on average, and was about as often too wide as too narrow.", "r²SCAN+U can choose the wrong magnetic order, or give one to a crystal that really has none."], "caution": "The crystal's structure or ground state is in some doubt; see the notes after the results.", "structure": {"cell": {"a": 4.801, "b": 5.819, "c": 9.661, "beta": 90.58}, "sites": [["Co", "1a", 0, 0, 0], ["Co", "1a", 0.403, 0, 0.503], ["Co", "1b", 0.4965, 0.5, 0.9616], ["Fe", "1b", 0.8954, 0.5, 0.4597], ["P", "1a", 0.5581, 0, 0.8251], ["P", "1a", 0.8469, 0, 0.3236], ["P", "1b", 0.0639, 0.5, 0.1368], ["P", "1b", 0.3376, 0.5, 0.6406], ["O", "1a", 0.1598, 0, 0.353], ["O", "1a", 0.2457, 0, 0.8523], ["O", "1a", 0.5996, 0, 0.668], ["O", "1a", 0.8007, 0, 0.1673], ["O", "1b", 0.1105, 0.5, 0.2921], ["O", "1b", 0.2898, 0.5, 0.7969], ["O", "1b", 0.6467, 0.5, 0.6132], ["O", "1b", 0.7503, 0.5, 0.1073], ["O", "2c", 0.2129, 0.2933, 0.0666], ["O", "2c", 0.1849, 0.2945, 0.5693], ["O", "2c", 0.7108, 0.2063, 0.8935], ["O", "2c", 0.6979, 0.2059, 0.3947]], "relaxed_in": "r²SCAN+U (U = 2.3 eV on Co and 2.5 eV on Fe)", "starting_structure": "a calculated one from the Materials Project"}, "values": {"infrared_active_lines": 69, "strongest_line_cm-1": 1001, "its_intensity_km_per_mol": 3983, "total_intensity_km_per_mol": 29581, "highest_polar_longitudinal_frequency_cm-1": 1233, "lines": [{"frequency_cm-1": 74, "symmetry": "A′ (⊥ b)", "relative_intensity": 0, "raman_active": true, "kinetic_energy": "O 42%, Co 30%, P 19%"}, {"frequency_cm-1": 99, "symmetry": "A″ (∥ b)", "relative_intensity": 0, "raman_active": true, "kinetic_energy": "Co 56%, O 22%"}, {"frequency_cm-1": 150, "symmetry": "A′ (⊥ b)", "relative_intensity": 0, "raman_active": true, "kinetic_energy": "Co 39%, O 30%, P 23%"}, {"frequency_cm-1": 155, "symmetry": "A″ (∥ b)", "relative_intensity": 0, "raman_active": true, "kinetic_energy": "O 41%, Co 30%, P 21%"}, {"frequency_cm-1": 158, "symmetry": "A′ (⊥ b)", "relative_intensity": 0, "raman_active": true, "kinetic_energy": "Co 49%, O 21%, P 18%"}, {"frequency_cm-1": 162, "symmetry": "A″ (∥ b)", "relative_intensity": 4, "raman_active": true, "kinetic_energy": "O 80%", "motion": "turns PO₄ groups"}, {"frequency_cm-1": 166, "symmetry": "A′ (⊥ b)", "relative_intensity": 1, "raman_active": true, "kinetic_energy": "O 45%, P 31%, Co 18%", "motion": "shifts PO₄ groups"}, {"frequency_cm-1": 171, "symmetry": "A″ (∥ b)", "relative_intensity": 5, "raman_active": true, "kinetic_energy": "O 76%, Co 21%", "motion": "turns PO₄ groups"}, {"frequency_cm-1": 175, "symmetry": "A″ (∥ b)", "relative_intensity": 16, "raman_active": true, "kinetic_energy": "O 55%, Co 36%"}, {"frequency_cm-1": 185, "symmetry": "A′ (⊥ b)", "relative_intensity": 5, "raman_active": true, "kinetic_energy": "O 42%, Co 40%, Fe 16%"}, {"frequency_cm-1": 186, "symmetry": "A″ (∥ b)", "relative_intensity": 3, "raman_active": true, "kinetic_energy": "Co 58%, O 16%"}, {"frequency_cm-1": 196, "symmetry": "A′ (⊥ b)", "relative_intensity": 0, "raman_active": true, "kinetic_energy": "O 52%, Co 32%"}, {"frequency_cm-1": 197, "symmetry": "A″ (∥ b)", "relative_intensity": 3, "raman_active": true, "kinetic_energy": "O 70%"}, {"frequency_cm-1": 215, "symmetry": "A″ (∥ b)", "relative_intensity": 0, "raman_active": true, "kinetic_energy": "O 59%, P 21%, Co 18%", "motion": "shifts PO₄ groups"}, {"frequency_cm-1": 229, "symmetry": "A′ (⊥ b)", "relative_intensity": 5, "raman_active": true, "kinetic_energy": "O 54%, Co 38%"}, {"frequency_cm-1": 231, "symmetry": "A″ (∥ b)", "relative_intensity": 0, "raman_active": true, "kinetic_energy": "O 70%, Co 20%"}, {"frequency_cm-1": 234, "symmetry": "A′ (⊥ b)", "relative_intensity": 2, "raman_active": true, "kinetic_energy": "O 58%, Co 22%"}, {"frequency_cm-1": 242, "symmetry": "A″ (∥ b)", "relative_intensity": 0, "raman_active": true, "kinetic_energy": "O 67%, Fe 20%"}, {"frequency_cm-1": 243, "symmetry": "A′ (⊥ b)", "relative_intensity": 11, "raman_active": true, "kinetic_energy": "Co 43%, O 38%"}, {"frequency_cm-1": 249, "symmetry": "A′ (⊥ b)", "relative_intensity": 0, "raman_active": true, "kinetic_energy": "O 38%, Co 33%, Fe 26%"}, {"frequency_cm-1": 263, "symmetry": "A″ (∥ b)", "relative_intensity": 0, "raman_active": true, "kinetic_energy": "O 97%", "motion": "turns PO₄ groups"}, {"frequency_cm-1": 297, "symmetry": "A″ (∥ b)", "relative_intensity": 0, "raman_active": true, "kinetic_energy": "O 95%", "motion": "turns PO₄ groups"}, {"frequency_cm-1": 298, "symmetry": "A′ (⊥ b)", "relative_intensity": 5, "raman_active": true, "kinetic_energy": "O 60%, P 23%, Co 17%", "motion": "shifts PO₄ groups"}, {"frequency_cm-1": 303, "symmetry": "A″ (∥ b)", "relative_intensity": 0, "raman_active": true, "kinetic_energy": "O 96%", "motion": "turns PO₄ groups"}, {"frequency_cm-1": 305, "symmetry": "A′ (⊥ b)", "relative_intensity": 14, "raman_active": true, "kinetic_energy": "O 67%, P 17%"}, {"frequency_cm-1": 311, "symmetry": "A″ (∥ b)", "relative_intensity": 3, "raman_active": true, "kinetic_energy": "O 94%", "motion": "turns PO₄ groups"}, {"frequency_cm-1": 315, "symmetry": "A″ (∥ b)", "relative_intensity": 0, "raman_active": true, "kinetic_energy": "O 88%", "motion": "turns PO₄ groups"}, {"frequency_cm-1": 316, "symmetry": "A′ (⊥ b)", "relative_intensity": 3, "raman_active": true, "kinetic_energy": "O 90%", "motion": "turns PO₄ groups"}, {"frequency_cm-1": 318, "symmetry": "A′ (⊥ b)", "relative_intensity": 15, "raman_active": true, "kinetic_energy": "O 79%"}, {"frequency_cm-1": 339, "symmetry": "A′ (⊥ b)", "relative_intensity": 29, "raman_active": true, "kinetic_energy": "Co 47%, O 38%"}, {"frequency_cm-1": 347, "symmetry": "A′ (⊥ b)", "relative_intensity": 22, "raman_active": true, "kinetic_energy": "O 48%, Fe 29%"}, {"frequency_cm-1": 371, "symmetry": "A″ (∥ b)", "relative_intensity": 0, "raman_active": true, "kinetic_energy": "O 99%", "motion": "bends PO₄ groups"}, {"frequency_cm-1": 376, "symmetry": "A′ (⊥ b)", "relative_intensity": 2, "raman_active": true, "kinetic_energy": "O 61%, Co 19%"}, {"frequency_cm-1": 385, "symmetry": "A′ (⊥ b)", "relative_intensity": 24, "raman_active": true, "kinetic_energy": "O 55%, Co 35%"}, {"frequency_cm-1": 390, "symmetry": "A″ (∥ b)", "relative_intensity": 0, "raman_active": true, "kinetic_energy": "O 96%", "motion": "bends PO₄ groups"}, {"frequency_cm-1": 394, "symmetry": "A″ (∥ b)", "relative_intensity": 2, "raman_active": true, "kinetic_energy": "O 95%", "motion": "bends PO₄ groups"}, {"frequency_cm-1": 416, "symmetry": "A″ (∥ b)", "relative_intensity": 0, "raman_active": true, "kinetic_energy": "O 95%", "motion": "bends PO₄ groups"}, {"frequency_cm-1": 458, "symmetry": "A′ (⊥ b)", "relative_intensity": 2, "raman_active": true, "kinetic_energy": "O 93%", "motion": "bends PO₄ groups"}, {"frequency_cm-1": 471, "symmetry": "A′ (⊥ b)", "relative_intensity": 0, "raman_active": true, "kinetic_energy": "O 97%", "motion": "bends PO₄ groups"}, {"frequency_cm-1": 494, "symmetry": "A″ (∥ b)", "relative_intensity": 0, "raman_active": true, "kinetic_energy": "O 75%, P 22%", "motion": "bends PO₄ groups"}, {"frequency_cm-1": 496, "symmetry": "A′ (⊥ b)", "relative_intensity": 15, "raman_active": true, "kinetic_energy": "O 90%", "motion": "bends PO₄ groups"}, {"frequency_cm-1": 503, "symmetry": "A″ (∥ b)", "relative_intensity": 20, "raman_active": true, "kinetic_energy": "O 73%, P 27%", "motion": "bends PO₄ groups"}, {"frequency_cm-1": 505, "symmetry": "A′ (⊥ b)", "relative_intensity": 14, "raman_active": true, "kinetic_energy": "O 94%", "motion": "bends PO₄ groups"}, {"frequency_cm-1": 547, "symmetry": "A″ (∥ b)", "relative_intensity": 0, "raman_active": true, "kinetic_energy": "O 81%, P 17%", "motion": "bends PO₄ groups"}, {"frequency_cm-1": 554, "symmetry": "A″ (∥ b)", "relative_intensity": 0, "raman_active": true, "kinetic_energy": "O 80%, P 20%", "motion": "bends PO₄ groups"}, {"frequency_cm-1": 562, "symmetry": "A′ (⊥ b)", "relative_intensity": 3, "raman_active": true, "kinetic_energy": "O 71%, P 26%", "motion": "bends PO₄ groups"}, {"frequency_cm-1": 574, "symmetry": "A′ (⊥ b)", "relative_intensity": 0, "raman_active": true, "kinetic_energy": "O 66%, P 27%", "motion": "bends PO₄ groups"}, {"frequency_cm-1": 586, "symmetry": "A′ (⊥ b)", "relative_intensity": 0, "raman_active": true, "kinetic_energy": "O 65%, P 27%", "motion": "bends PO₄ groups"}, {"frequency_cm-1": 592, "symmetry": "A′ (⊥ b)", "relative_intensity": 1, "raman_active": true, "kinetic_energy": "O 64%, P 28%", "motion": "bends PO₄ groups"}, {"frequency_cm-1": 619, "symmetry": "A′ (⊥ b)", "relative_intensity": 20, "raman_active": true, "kinetic_energy": "O 67%, P 30%", "motion": "bends PO₄ groups"}, {"frequency_cm-1": 632, "symmetry": "A′ (⊥ b)", "relative_intensity": 1, "raman_active": true, "kinetic_energy": "O 69%, P 28%", "motion": "bends PO₄ groups"}, {"frequency_cm-1": 650, "symmetry": "A′ (⊥ b)", "relative_intensity": 12, "raman_active": true, "kinetic_energy": "O 61%, P 30%", "motion": "bends PO₄ groups"}, {"frequency_cm-1": 663, "symmetry": "A′ (⊥ b)", "relative_intensity": 2, "raman_active": true, "kinetic_energy": "O 66%, P 27%", "motion": "bends PO₄ groups"}, {"frequency_cm-1": 929, "symmetry": "A″ (∥ b)", "relative_intensity": 64, "raman_active": true, "kinetic_energy": "O 62%, P 38%", "motion": "stretches P–O antisymmetrically"}, {"frequency_cm-1": 941, "symmetry": "A″ (∥ b)", "relative_intensity": 2, "raman_active": true, "kinetic_energy": "O 60%, P 40%", "motion": "stretches P–O antisymmetrically"}, {"frequency_cm-1": 944, "symmetry": "A″ (∥ b)", "relative_intensity": 8, "raman_active": true, "kinetic_energy": "O 59%, P 40%", "motion": "stretches P–O antisymmetrically"}, {"frequency_cm-1": 948, "symmetry": "A′ (⊥ b)", "relative_intensity": 36, "raman_active": true, "kinetic_energy": "O 90%", "motion": "stretches P–O"}, {"frequency_cm-1": 956, "symmetry": "A′ (⊥ b)", "relative_intensity": 10, "raman_active": true, "kinetic_energy": "O 85%", "motion": "stretches P–O"}, {"frequency_cm-1": 959, "symmetry": "A′ (⊥ b)", "relative_intensity": 0, "raman_active": true, "kinetic_energy": "O 84%, P 15%", "motion": "stretches P–O"}, {"frequency_cm-1": 967, "symmetry": "A′ (⊥ b)", "relative_intensity": 25, "raman_active": true, "kinetic_energy": "O 80%, P 20%", "motion": "stretches P–O"}, {"frequency_cm-1": 968, "symmetry": "A″ (∥ b)", "relative_intensity": 7, "raman_active": true, "kinetic_energy": "O 59%, P 40%", "motion": "stretches P–O antisymmetrically"}, {"frequency_cm-1": 976, "symmetry": "A′ (⊥ b)", "relative_intensity": 73, "raman_active": true, "kinetic_energy": "O 74%, P 25%", "motion": "stretches P–O"}, {"frequency_cm-1": 1001, "symmetry": "A′ (⊥ b)", "relative_intensity": 100, "raman_active": true, "kinetic_energy": "O 72%, P 28%", "motion": "stretches P–O antisymmetrically"}, {"frequency_cm-1": 1025, "symmetry": "A′ (⊥ b)", "relative_intensity": 53, "raman_active": true, "kinetic_energy": "O 73%, P 27%", "motion": "stretches P–O antisymmetrically"}, {"frequency_cm-1": 1035, "symmetry": "A′ (⊥ b)", "relative_intensity": 13, "raman_active": true, "kinetic_energy": "O 75%, P 25%", "motion": "stretches P–O antisymmetrically"}, {"frequency_cm-1": 1063, "symmetry": "A′ (⊥ b)", "relative_intensity": 24, "raman_active": true, "kinetic_energy": "O 68%, P 32%", "motion": "stretches P–O antisymmetrically"}, {"frequency_cm-1": 1067, "symmetry": "A′ (⊥ b)", "relative_intensity": 42, "raman_active": true, "kinetic_energy": "O 66%, P 34%", "motion": "stretches P–O antisymmetrically"}, {"frequency_cm-1": 1101, "symmetry": "A′ (⊥ b)", "relative_intensity": 12, "raman_active": true, "kinetic_energy": "O 67%, P 33%", "motion": "stretches P–O antisymmetrically"}, {"frequency_cm-1": 1185, "symmetry": "A′ (⊥ b)", "relative_intensity": 3, "raman_active": true, "kinetic_energy": "O 61%, P 39%", "motion": "stretches P–O antisymmetrically"}]}, "ground_state": {"method": "r²SCAN+U", "program": "dft", "energy_above_hull_meV_per_atom": 44, "magnetic_order": "ferrimagnetic", "kind_of_order_is_decided_in_this_method": false}, "notes_on_the_results": {"notes": ["The Born charges, as means over directions and each element's atoms, are 3.98 for Co, 3.91 for Fe, 4.57 for P and −2.13 for O. A line's dipole needn't follow from the mean Born charges, since their principal values run from 3.27 to 5.15 for Co, from 3.11 to 6.81 for P and from −5.24 to −0.99 for O.", "The remaining notes are on the crystal's structure and ground state.", "The magnetic order is undecided, since the lowest states are too close to rank with confidence."]}, "run_times": {"this_property": ["r²SCAN+U finite-difference Γ-point phonons with their ground state (24 atoms, 60 k-points, spin-polarised): 16 min on 16 vCPUs (AMD EPYC).", "r²SCAN+U single point with Berry-phase polarisation, 89 runs (24 atoms, 90 k-points, spin-polarised): 13 to 82 s each on 16 vCPUs, summing to 41 min.", "HSE06 single point (24 atoms, 18 k-points, spin-polarised): 4.2 min on 16 vCPUs (AMD EPYC).", "HSE06 DFPT permittivity and Born charges with their ground state (24 atoms, 18 k-points, further k-points of its own for the field's response, spin-polarised): 3.1 min on 32 vCPUs (AMD EPYC).", "Together these used 18 vCPU-hours."]}}